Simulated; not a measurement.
{"formula": "Ga2Al2Sn", "space_group": "P4/mbm", "property": "orbital make-up of the electronic states", "method": {"name": "r²SCAN, with Löwdin's projections of the states", "program": "our DFT code", "known_error": "In our tests on 61 crystals, our DFT code and VASP agreed within 0.05 eV on a centre and 1 point on a share nine times in ten, but another choice of orbitals often changes a share by 10 to 60% of itself, and typically moves a centre by 0.1 eV, or by 0.3 for an early metal's d and 0.7 for a metal's p."}, "notes": ["Our DFT code projects the states on free atoms' orbitals, made orthogonal by Löwdin's method, and our own script averages over energy, so counts and shares are approximate.", "A shell's centre is the mean energy of the middle 80% of its filled states, over all its element's atoms, and its marks are the means around their 10% and 90% points. Its count includes its share of the bonds, so a formally empty shell has one too.", "Energies are from the Fermi level, and states are counted down to −17 eV. A shell may have gaps between its marks, so its centre is a mean and needn't be a level. Weight in a distant band can pull a mark far out, and the centre too.", "Densities of states are of both spins, and are converged to about 5%, except beside narrow peaks and in dips. Those at the Fermi level are averaged over about 0.1 eV, so beside a steep edge they take in its tail.", "The rest of the states lies in shells that aren't named, such as most elements' outer s, or in no orbital, as between the atoms.", "These states are calculated without spin–orbit coupling, which would split Sn 5p.", "The remaining notes are on the crystal's structure and ground state.", "r²SCAN puts grey tin, the reference for Sn, about 0.1 eV per atom too far below white tin, the metal (against the real difference in Mehl et al., arXiv:2010.07168). So a metal's formation energy can be about 0.1 eV too high for each Sn atom, as our fit to measured intermetallics also finds, with a wide scatter. That changes its energy above the hull only where elemental Sn is a competing phase."], "structure": {"cell": {"a": 7.943, "c": 3.027}, "sites": [["Ga", "4g", 0.1662, 0.6662, 0], ["Al", "4h", 0.3708, 0.8708, 0.5], ["Sn", "2b", 0, 0, 0.5]], "relaxed_in": "r²SCAN", "starting_structure": "a calculated one from the Alexandria database"}, "values": {"filled_shells": {"Ga 4s": {"electrons_per_atom": 1.2, "centre_eV": -5.5, "lower_mark_eV": -9.9, "upper_mark_eV": -1.2}, "Ga 4p": {"electrons_per_atom": 2.0, "centre_eV": -4.22, "lower_mark_eV": -9.1, "upper_mark_eV": -0.8}, "Al 3p": {"electrons_per_atom": 1.9, "centre_eV": -4.58, "lower_mark_eV": -9.5, "upper_mark_eV": -0.8}, "Sn 5s": {"electrons_per_atom": 1.5, "centre_eV": -6.37, "lower_mark_eV": -10.3, "upper_mark_eV": -1.8}, "Sn 5p": {"electrons_per_atom": 2.2, "centre_eV": -3.43, "lower_mark_eV": -8.5, "upper_mark_eV": -0.6}}, "states_at_the_fermi_level_per_eV_per_atom": 0.39, "mean_states_per_eV_per_atom_in_ranges_from_the_fermi_level": {"−1.5 to 0 eV": 0.39, "−0.3 to 0 eV": 0.38, "0 to 0.3 eV": 0.39, "0 to 1.5 eV": 0.42}, "shares_at_the_fermi_level_percent": {"Al 3p": 25, "Ga 4p": 25, "Sn 5p": 20, "Ga 4s": 11, "Sn 5s": 4, "the rest": 15}, "states_at_the_fermi_level_per_eV_per_atom_of_its_element": {"Ga 4s": 0.11, "Ga 4p": 0.25, "Al 3p": 0.25, "Sn 5s": 0.077, "Sn 5p": 0.39}}, "ground_state": {"method": "r²SCAN", "program": "our DFT code", "energy_above_hull_meV_per_atom": 157, "magnetic_order": "none"}, "notes_on_the_results": {"notes": ["Within 1.5 eV of the Fermi level the density of states, per eV and atom and averaged over about 0.1 eV, is highest (0.47) at +0.40 eV. Within 1.5 eV of the Fermi level it is lowest (0.35) at −0.40 eV."]}, "run_times": {"this_property": ["Our DFT code, r²SCAN single point with density of states (10 atoms, 300 k-points, 1,782-point k-mesh for the density of states): 16 s on 16 vCPUs (Intel Xeon)."]}}